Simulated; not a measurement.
{"formula": "SrN2I2", "space_group": "C2/m", "property": "electric field gradients and quadrupole couplings", "method": {"name": "r²SCAN+rVV10", "program": "dft", "known_error": "In our tests on 74 crystals, 83 quadrupole couplings of various elements lay typically 10% from the measured ones, and within 25% four times in five, though small ones can be far off."}, "notes": ["The gradients are for atoms at rest. Vzz is the tensor's principal value of largest size. A coupling is the size of eQVzz/h, for the isotope's tabulated quadrupole moment Q (Stone, IAEA, INDC(NDS)-0833, 2021).", "Spin–orbit coupling is left out, which can move the gradients at and beside I. In our tests it moved some heavy elements' by next to nothing, and Bi's in Bi₂Se₃ by over half.", "The remaining notes are on the crystal's structure and ground state.", "The gap in r²SCAN+rVV10 is typically 20 to 30% too narrow, by our tests.", "With spin–orbit coupling a gap in r²SCAN+rVV10 is usually too narrow, so it needn't be nearer the real one than the gap without."], "caution": "The crystal's structure or ground state is in some doubt; see the notes after the results.", "structure": {"cell": {"a": 8.139, "b": 4.738, "c": 9.782, "beta": 91.68}, "sites": [["Sr", "2a", 0, 0, 0], ["N", "4i", -0.0666, 0, 0.4903], ["I", "4i", 0.3408, 0, 0.1866]], "relaxed_in": "r²SCAN+rVV10", "starting_structure": "a calculated one from the Alexandria database"}, "values": {"sites": {"Sr": {"Vzz_1e21_V_per_m2": 0.88, "asymmetry": 0.1, "isotope": "87Sr", "quadrupole_coupling_size_MHz": 6.52, "highest_NQR_line_MHz": 1.09}, "N": {"Vzz_1e21_V_per_m2": -11.5, "asymmetry": 0.0, "isotope": "14N", "quadrupole_coupling_size_MHz": 5.7, "highest_NQR_line_MHz": 4.27}, "I": {"Vzz_1e21_V_per_m2": -2.36, "asymmetry": 0.06, "Vzz_axis": "along c", "isotope": "127I", "quadrupole_coupling_size_MHz": 39.3, "highest_NQR_line_MHz": 11.8}}}, "ground_state": {"method": "r²SCAN+rVV10", "program": "dft", "energy_above_hull_meV_per_atom": 24, "magnetic_order": "none"}, "notes_on_the_results": {"notes": ["By Löwdin's projections, I's p orbital along the axis of Vzz holds 1.80 electrons, and the two across it 1.78 each on average. These counts move charge from anions to cations, so they compare only between sites with like neighbours, and to about 0.03 electron. In our tests an imbalance of under 0.2 electron followed the gradient poorly.", "The remaining notes are on the crystal's structure and ground state.", "The crystal's relaxation moved far from the starting structure."]}, "run_times": {"this_property": ["r²SCAN+rVV10 single point with electric field gradients (5 atoms, 192 k-points): 17 s on 4 vCPUs (Intel Xeon).", "r²SCAN+rVV10 single point (5 atoms, 192 k-points): 18 s on 4 vCPUs (Intel Xeon).", "Together these used 2.3 vCPU-minutes."]}}